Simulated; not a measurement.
{"formula": "SmMoO4F", "space_group": "P2_1/c", "property": "phonon spectrum", "method": {"name": "harmonic phonons by finite displacements in r²SCAN", "program": "Our DFT code for the forces and phonopy 4.13 for the interpolation, with our own scripts for the force constants and sums", "known_error": "In our tests of r²SCAN on insulators without moments, the highest optical frequency at Γ, without any longitudinal shift, was typically 1.3% from the measured one (91 crystals) and the entropy at 298 K 1.2% (62), with nine in ten within about 6 and 4%, but one soft polar mode was 30% too low."}, "notes": ["The force constants are from frozen waves at 8 distinct wavevectors, on a superlattice that is at least 10 Å across.", "The LO–TO splitting is from Born charges and ε∞ found by perturbation theory in our DFT code with r²SCAN.", "The sums over the modes are given whether or not the crystal survives to each temperature, and leave out anharmonicity and thermal expansion.", "The sums also lack the part of the 4f electrons that are held in the core.", "An instability between the calculated wavevectors could be missed, as could a weak one to a uniform strain.", "The Debye temperature is that of a Debye spectrum with the same mean frequency, and can lie far from the usual one, which rests on the sound waves.", "The dispersion's lines are in the reciprocal axes of the conventional cell, and run from Γ up to the wave that doubles the primitive cell. A point with * is interpolated, which is least sure for the lowest branches, and can make a real mode imaginary. At ζ = 0 the longitudinal modes have their shift for that direction.", "Wavevectors q are in the reciprocal axes of the conventional cell.", "Our tests of these vibrations against measurement had no crystal with a partly filled 4f shell in the core.", "The remaining notes are on the crystal's structure and ground state.", "Sm is calculated as trivalent, with its 4f electrons held in the core, so their moment and levels are left out. Its PAW file is pslibrary's, regenerated with an added f projector that was set by agreement with VASP.", "Sm's empty 4f level may really lie below the conduction band, and narrow the gap.", "The gap in r²SCAN is usually too narrow, unless a real 4f level lies inside it."], "values": {"has_imaginary_modes": false, "highest_frequency_cm-1": 990, "optical_frequencies_at_gamma_cm-1": [44, 53, 79, 88, 93, 99, 102, 102, 102, 110, 119, 123, 127, 132, 133, 136, 139, 147, 151, 154, 156, 157, 160, 166, 173, 190, 190, 198, 198, 202, 216, 226, 228, 228, 229, 230, 238, 279, 284, 287, 293, 294, 306, 312, 312, 320, 324, 335, 342, 345, 352, 360, 364, 368, 374, 378, 385, 408, 408, 411, 412, 418, 423, 456, 460, 736, 737, 766, 766, 770, 808, 818, 819, 863, 866, 912, 940, 949, 954, 955, 990], "frequencies_at_zone_boundary_cm-1": {"q = (0, 1/2, 0)": [29, 29, 34, 34, 64, 64, 87, 87, 98, 98, 105, 105, 114, 114, 124, 124, 135, 135, 136, 136, 141, 141, 156, 156, 164, 164, 180, 180, 187, 187, 198, 198, 216, 216, 227, 227, 228, 228, 237, 237, 287, 287, 290, 290, 303, 303, 312, 312, 321, 321, 339, 339, 357, 357, 362, 362, 371, 371, 381, 381, 408, 408, 412, 412, 420, 420, 463, 463, 737, 737, 766, 766, 811, 811, 824, 824, 865, 865, 940, 940, 955, 955, 990, 990], "q = (1/2, 1/2, 0)": [55, 55, 77, 77, 80, 80, 90, 90, 100, 100, 103, 103, 109, 109, 122, 122, 136, 136, 145, 145, 150, 150, 163, 163, 174, 174, 177, 177, 188, 188, 196, 196, 216, 216, 225, 225, 229, 229, 250, 250, 276, 276, 284, 284, 297, 297, 303, 303, 325, 325, 340, 340, 349, 349, 355, 355, 373, 373, 378, 378, 413, 413, 419, 419, 431, 431, 446, 446, 748, 748, 755, 755, 805, 805, 838, 838, 872, 872, 922, 922, 955, 955, 970, 970], "q = (1/2, 0, 0)": [56, 64, 66, 72, 78, 85, 95, 96, 97, 102, 104, 104, 109, 113, 115, 125, 131, 133, 138, 150, 154, 157, 157, 158, 171, 172, 181, 182, 187, 188, 197, 199, 213, 218, 219, 224, 229, 238, 248, 253, 273, 276, 280, 291, 297, 300, 301, 302, 322, 323, 336, 347, 348, 350, 354, 355, 367, 373, 377, 380, 412, 416, 418, 419, 431, 434, 439, 453, 748, 750, 751, 758, 801, 811, 831, 842, 870, 875, 916, 927, 953, 963, 966, 970], "q = (0, 1/2, 1/2)": [58, 58, 65, 65, 77, 77, 85, 85, 91, 91, 95, 95, 104, 104, 128, 128, 128, 128, 144, 144, 148, 148, 166, 166, 170, 170, 176, 176, 187, 187, 191, 191, 202, 202, 224, 224, 236, 236, 240, 240, 275, 275, 300, 300, 306, 306, 310, 310, 329, 329, 342, 342, 349, 349, 365, 365, 382, 382, 383, 383, 412, 412, 414, 414, 425, 425, 447, 447, 749, 749, 754, 754, 793, 793, 817, 817, 908, 908, 916, 916, 957, 957, 973, 973], "q = (0, 0, 1/2)": [62, 62, 64, 64, 70, 70, 83, 83, 91, 91, 101, 101, 112, 112, 114, 114, 124, 124, 146, 146, 151, 151, 170, 170, 174, 174, 175, 175, 187, 187, 193, 193, 197, 197, 220, 220, 240, 240, 241, 241, 274, 274, 298, 298, 305, 305, 311, 311, 330, 330, 340, 340, 350, 350, 369, 369, 376, 376, 385, 385, 411, 411, 415, 415, 425, 425, 447, 447, 742, 742, 767, 767, 789, 789, 816, 816, 909, 909, 915, 915, 955, 955, 973, 973], "q = (1/2, 0, 1/2)": [64, 64, 82, 82, 86, 86, 93, 93, 96, 96, 105, 105, 114, 114, 128, 128, 138, 138, 143, 143, 161, 161, 167, 167, 174, 174, 180, 180, 193, 193, 195, 195, 204, 204, 214, 214, 226, 226, 235, 235, 282, 282, 292, 292, 301, 301, 315, 315, 328, 328, 334, 334, 357, 357, 365, 365, 371, 371, 383, 383, 401, 401, 411, 411, 420, 420, 459, 459, 728, 728, 778, 778, 809, 809, 828, 828, 891, 891, 908, 908, 954, 954, 961, 961], "q = (1/2, 1/2, 1/2)": [67, 67, 81, 81, 84, 84, 93, 93, 96, 96, 105, 105, 115, 115, 125, 125, 140, 140, 147, 147, 162, 162, 163, 163, 177, 177, 178, 178, 192, 192, 196, 196, 200, 200, 217, 217, 229, 229, 231, 231, 284, 284, 296, 296, 298, 298, 312, 312, 328, 328, 336, 336, 359, 359, 367, 367, 368, 368, 381, 381, 401, 401, 410, 410, 420, 420, 460, 460, 728, 728, 789, 789, 792, 792, 832, 832, 893, 893, 907, 907, 955, 955, 960, 960]}, "dispersion_cm-1": {"(ζ, 0, 0)": {"ζ = 0": [0, 0, 0, 44, 53, 79, 88, 93, 99, 102, 102, 103, 117, 119, 123, 127, 132, 133, 136, 141, 147, 151, 154, 156, 160, 166, 173, 189, 190, 194, 198, 202, 209, 216, 226, 228, 229, 230, 238, 250, 279, 284, 287, 293, 294, 306, 312, 312, 321, 324, 335, 342, 345, 352, 363, 364, 368, 376, 378, 385, 408, 408, 411, 418, 423, 424, 456, 460, 737, 753, 766, 766, 770, 808, 818, 824, 866, 912, 923, 940, 949, 954, 977, 990], "ζ = 1/4*": [40, 41, 57, 63, 65, 73, 86, 89, 98, 101, 103, 103, 114, 115, 122, 129, 132, 133, 141, 143, 145, 158, 160, 164, 164, 173, 173, 183, 190, 190, 194, 205, 210, 215, 220, 228, 230, 242, 244, 248, 273, 282, 284, 294, 294, 297, 303, 309, 323, 324, 336, 341, 352, 353, 356, 359, 367, 371, 379, 385, 409, 411, 418, 418, 421, 427, 454, 455, 742, 751, 757, 764, 798, 799, 817, 825, 892, 898, 911, 925, 954, 958, 971, 982], "ζ = 1/2": [56, 64, 66, 72, 78, 85, 95, 96, 97, 102, 104, 104, 109, 113, 115, 125, 131, 133, 138, 150, 154, 157, 157, 158, 171, 172, 181, 182, 187, 188, 197, 199, 213, 218, 219, 224, 229, 238, 248, 253, 273, 276, 280, 291, 297, 300, 301, 302, 322, 323, 336, 347, 348, 350, 354, 355, 367, 373, 377, 380, 412, 416, 418, 419, 431, 434, 439, 453, 748, 750, 751, 758, 801, 811, 831, 842, 870, 875, 916, 927, 953, 963, 966, 970]}, "(0, ζ, 0)": {"ζ = 0": [0, 0, 0, 44, 53, 79, 88, 93, 99, 102, 102, 102, 110, 119, 123, 127, 133, 133, 136, 139, 147, 151, 154, 157, 160, 164, 166, 173, 190, 195, 198, 198, 216, 216, 226, 228, 229, 229, 230, 244, 279, 287, 293, 293, 294, 312, 312, 317, 320, 324, 335, 342, 352, 357, 360, 364, 369, 374, 378, 385, 408, 408, 411, 413, 418, 423, 456, 469, 736, 737, 766, 766, 808, 818, 819, 825, 863, 866, 940, 940, 954, 955, 990, 990], "ζ = 1/4*": [15, 17, 33, 40, 47, 80, 89, 92, 95, 101, 102, 105, 107, 120, 123, 128, 132, 134, 136, 138, 143, 147, 156, 157, 159, 167, 173, 174, 188, 195, 196, 199, 216, 216, 226, 228, 228, 229, 232, 242, 282, 288, 291, 292, 296, 310, 312, 314, 320, 323, 336, 342, 354, 359, 359, 363, 369, 373, 379, 384, 408, 408, 411, 413, 419, 422, 458, 467, 736, 737, 766, 766, 809, 815, 822, 825, 864, 866, 940, 940, 954, 955, 990, 990], "ζ = 1/2": [29, 29, 34, 34, 64, 64, 87, 87, 98, 98, 105, 105, 114, 114, 124, 124, 135, 135, 136, 136, 141, 141, 156, 156, 164, 164, 180, 180, 187, 187, 198, 198, 216, 216, 227, 227, 228, 228, 237, 237, 287, 287, 290, 290, 303, 303, 312, 312, 321, 321, 339, 339, 357, 357, 362, 362, 371, 371, 381, 381, 408, 408, 412, 412, 420, 420, 463, 463, 737, 737, 766, 766, 811, 811, 824, 824, 865, 865, 940, 940, 955, 955, 990, 990]}, "(0, 0, ζ)": {"ζ = 0": [0, 0, 0, 44, 53, 79, 88, 93, 99, 102, 102, 104, 115, 119, 123, 127, 132, 133, 136, 142, 147, 151, 154, 156, 160, 166, 173, 182, 189, 190, 198, 198, 202, 216, 226, 229, 229, 230, 238, 250, 282, 284, 287, 293, 294, 306, 312, 312, 324, 335, 336, 342, 345, 352, 362, 364, 368, 374, 378, 385, 408, 408, 411, 418, 423, 425, 460, 463, 737, 766, 766, 769, 770, 808, 818, 826, 866, 909, 912, 940, 949, 954, 971, 990], "ζ = 1/4*": [33, 37, 53, 66, 72, 79, 79, 82, 90, 92, 103, 105, 111, 112, 112, 115, 134, 142, 145, 145, 149, 154, 154, 159, 163, 169, 174, 182, 188, 190, 194, 197, 201, 213, 215, 222, 232, 237, 246, 248, 279, 280, 290, 298, 301, 304, 310, 312, 321, 333, 340, 342, 348, 352, 361, 366, 374, 376, 382, 383, 408, 410, 415, 417, 422, 427, 454, 455, 737, 757, 765, 769, 779, 797, 816, 822, 887, 910, 912, 932, 952, 955, 972, 981], "ζ = 1/2": [62, 62, 64, 64, 70, 70, 83, 83, 91, 91, 101, 101, 112, 112, 114, 114, 124, 124, 146, 146, 151, 151, 170, 170, 174, 174, 175, 175, 187, 187, 193, 193, 197, 197, 220, 220, 240, 240, 241, 241, 274, 274, 298, 298, 305, 305, 311, 311, 330, 330, 340, 340, 350, 350, 369, 369, 376, 376, 385, 385, 411, 411, 415, 415, 425, 425, 447, 447, 742, 742, 767, 767, 789, 789, 816, 816, 909, 909, 915, 915, 955, 955, 973, 973]}}, "density_of_states": {"bin_width_cm-1": 50, "percent_of_modes": [1, 11, 13, 13, 10, 6, 9, 9, 8, 2, 0, 0, 0, 0, 2, 4, 4, 2, 3, 5]}, "mean_frequency_cm-1": 353, "mean_frequency_by_element_cm-1": {"Sm": 138, "Mo": 297, "O": 441, "F": 273}, "debye_temperature_of_the_mean_frequency_K": 677, "widest_gap_cm-1": 258, "branch_groups": [{"branches": 40, "range_cm-1": [0, 258], "kinetic_energy_percent": {"O": 40, "Sm": 28, "Mo": 20, "F": 11}}, {"branches": 20, "range_cm-1": [271, 388], "kinetic_energy_percent": {"O": 60, "F": 30}}, {"branches": 8, "range_cm-1": [399, 469], "kinetic_energy_percent": {"O": 79, "F": 17}}, {"branches": 12, "range_cm-1": [727, 941], "kinetic_energy_percent": {"O": 82, "Mo": 18}}, {"branches": 4, "range_cm-1": [949, 990], "kinetic_energy_percent": {"O": 93}}], "zero_point_energy_meV_per_atom": 65.7, "vibrational_free_energy_meV_per_atom": {"50 K": 65, "100 K": 63, "200 K": 52, "298 K": 32, "600 K": -64, "1000 K": -246}, "vibrational_entropy_J_per_K_mol_atoms": {"50 K": 2.0, "100 K": 6.5, "200 K": 15.5, "298 K": 22.5, "600 K": 37.4, "1000 K": 49.5}, "isochoric_heat_capacity_J_per_K_mol_atoms": {"50 K": 4.0, "100 K": 9.6, "200 K": 16.0, "298 K": 19.2, "600 K": 22.9, "1000 K": 24.1}, "isochoric_specific_heat_at_298_K_J_per_g_K": 0.408, "mean_on_site_force_constant_N_per_m": {"Sm": 219, "Mo": 949, "O": 259, "F": 97}, "rms_displacement_along_one_axis_at_298_K_Å": {"Sm": 0.078, "Mo": 0.081, "O": 0.109, "F": 0.118}, "rms_displacement_along_one_axis_at_0_K_Å": {"Sm": 0.033, "Mo": 0.035, "O": 0.063, "F": 0.065}, "rms_displacement_by_axis_at_298_K_Å": {"Sm": {"a": 0.079, "b": 0.083, "c": 0.07}, "Mo": {"a": 0.082, "b": 0.075, "c": 0.08}, "O": {"a": 0.113, "b": 0.109, "c": 0.109}, "F": {"a": 0.121, "b": 0.103, "c": 0.102}}}, "structure": {"cell": {"a": 5.283, "b": 12.489, "c": 6.785, "beta": 112.85}, "sites": [["Sm", "4e", 0.1384, 0.0529, 0.2994], ["Mo", "4e", 0.4219, 0.1425, 0.8699], ["O", "4e", 0.1955, 0.0666, 0.9597], ["O", "4e", 0.2686, 0.653, 0.4127], ["O", "4e", 0.3081, 0.227, 0.2923], ["O", "4e", 0.4918, 0.0693, 0.6666], ["F", "4e", 0.0487, 0.5988, 0.9622]], "relaxed_in": "r²SCAN", "starting_structure": "a calculated one from the Materials Project"}, "ground_state": {"method": "r²SCAN", "program": "our DFT code", "energy_above_hull_meV_per_atom": 1, "magnetic_order_without_4f_moments": "none"}, "notes_on_the_results": {"notes": ["The optical frequencies at Γ are without the shift of the longitudinal modes, which takes none above the highest.", "The zone's boundary is listed only where a wave doubles the cell. The softest mode there has 47% of its kinetic energy on Sm, 29% on Mo and 18% on O, and moves the atoms mostly along c."]}, "run_times": {"this_property": ["Our DFT code, r²SCAN single point, 190 runs: from 10 s (28 atoms, 48 k-points) to 57 s (56 atoms, 24 k-points) on 16 vCPUs (AMD EPYC), summing to 95 min.", "Our DFT code, r²SCAN DFPT permittivity and Born charges with their ground state (28 atoms, 24 k-points): 2.9 min on 16 vCPUs (AMD EPYC).", "phonopy, phonon spectrum and thermal properties from given force constants (28 atoms): 8 s on 4 vCPUs (AMD EPYC).", "phonopy, phonon density of states from given force constants (28 atoms): 4 s on 4 vCPUs (AMD EPYC).", "phonopy, phonon dispersion from given force constants (28 atoms): 2 s on 4 vCPUs (AMD EPYC).", "Together these used 26 vCPU-hours."]}}